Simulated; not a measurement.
{"film": "amorphous MgAl₂O₄", "guest": "Nb", "charge": "+3", "method": "Plane-wave PAW DFT in our DFT code, at Γ, in fixed periodic cells with one added atom of the guest. Many starts were proposed by a learned potential, and r²SCAN found every structure here, with a cutoff of 330 eV, coarse grids and a held total spin. Energies are single points at those structures, with a free spin and the program's search for lower electronic states, in r²SCAN, r²SCAN+rVV10 and PBEsol at 570 eV, and in HSE06 and DD-PBE0 at 510 eV. (The cutoffs are smooth, and the program's warnings quote their upper ends, 10% higher.) Another method may prefer another site, spin or path than r²SCAN's. DD-PBE0 is PBE0 with 1/ε∞ of exact exchange, here 0.36. A full shell with a wide gap was tested for a magnetic state only in r²SCAN. There is no spin–orbit coupling, and no thermal or zero-point term. A cell's highest filled and lowest empty Kohn–Sham levels are given where they lie at the guest, shifted for its images, which can put them outside the gap.", "cells": "The film is modelled by 6 periodic cells, with no surface, which were chosen from 8 for a low energy and a wide gap. First the learned potential PET-MAD-S 1.6 quenched them from the melt at a median rate of about 60 K/ps, with springs to keep hot anions from pairing. r²SCAN, in an earlier build of our DFT code, then aged each by keeping whichever of over 100 local disturbances lowered it, and r²SCAN+rVV10 relaxed it to zero stress. This record uses 2 of them.", "check_against_measurements": "This film and charge haven't been checked. In the method's main check, which it missed, singly charged ions' barriers in SiO₂ and As₂Se₃ were about a quarter too low. Six looser comparisons were from 56% too low to 31% too high, and four disputed or doubtful measurements were missed by factors of 2 to 9.", "known_errors": "Cells' barriers scatter by a median 21% of their mean. A missed chain leaves a barrier too high, and a missed site too low. Searched twice as hard from another seed, 11 barriers under 2.8 eV moved by a mean of 7% (37% at worst). Higher ones are usually too high: 11 moved by a mean of 12% (39% at worst), mostly downwards. The RPA, at r²SCAN's structures, differed from 113 full shells' barriers by a mean of 4%, and VASP's r²SCAN from 14 barriers by 1%. In cells four times as large, 9 barriers at charge +1 moved by a mean of 1.4%, and 3 other saddles weren't found again. Real films have rarer and deeper traps, and other defects, than a few small cells do.", "film_alone": {"atoms_in_a_cell": {"Al": 30, "Mg": 15, "O": 60}, "density_g_per_cm3": 3.11, "r²SCAN_permittivity_at_Γ_as_a_median_of_three_cells": {"static": 8.49, "optical": 2.79}, "gap_at_Γ_eV": {"r²SCAN": 4.29, "r²SCAN+rVV10": 4.22, "PBEsol": 3.54, "HSE06": 5.33, "DD-PBE0": 7.17}}, "definitions": "A cell's barrier is the highest top on the lowest chain of hops found that takes the guest from its lowest site to a site at least 10 Å away, and counts from the lowest site. The search, in r²SCAN, pulled the guest from the low sites in many directions, ran elastic bands between some of them, converged the saddles that mattered, and relaxed to both sides of each. The other methods were run only at the first site and r²SCAN's one or two highest tops, so they can miss their own highest. It's that atom's own barrier, with no field and no other defect. The charge is the whole cell's, and the barrier has no correction for its images. The film's strain energy is that of its atoms as they stand, with the guest taken away, over the untouched film. Its lasting change compares the last site with the first, each emptied and relaxed. Two of the film's atoms count as bonded up to 0.33 Å over their covalent radii's sum, unless both are Si, Ge, B or P and they share two or more N, O or C neighbours. A bond is listed as broken or made only if their distance also changes by over 0.5 Å, and a metal's contacts with metals, Si or Ge aren't listed.", "this_charge's_mean_energy_over_the_stablest_at_mid-gap_eV": {"r²SCAN": 0.1, "HSE06": 0.36}, "mean_barrier_eV": {"r²SCAN": 3.9, "r²SCAN+rVV10": 3.93, "PBEsol": 3.77, "HSE06": 3.83, "DD-PBE0": 3.84}, "methods_spread_percent_of_r²SCAN's": 4, "methods_agree_on_the_cells'_order": true, "rates": {"about": "log₁₀ of the rate a second of such a move, from each method's mean barrier, with an assumed prefactor of 10¹³ a second, no field, and the film and the charge unchanged. An error of 0.2 eV is 1.5 powers of ten at 400 °C.", "100 °C": {"r²SCAN": -39.7, "r²SCAN+rVV10": -40.1, "PBEsol": -37.9, "HSE06": -38.7, "DD-PBE0": -38.9, "r²SCAN's_slowest_and_fastest_cells": [-42.2, -37.3]}, "400 °C": {"r²SCAN": -16.2, "r²SCAN+rVV10": -16.4, "PBEsol": -15.2, "HSE06": -15.7, "DD-PBE0": -15.7, "r²SCAN's_slowest_and_fastest_cells": [-17.6, -14.9]}}, "by_cell": {"cell 1": {"search": "8 paths that a learned potential proposed, 389 pulls and 20 bands met 186 sites and 52 converged saddles, in 15,530 force calls, of which the last 5,000 gained little or nothing.", "barrier_eV": {"r²SCAN": 3.72, "r²SCAN+rVV10": 3.77, "PBEsol": 3.6, "HSE06": 3.62, "DD-PBE0": 3.62}, "r²SCAN": {"lowest_site": {"film's_bonds_changed": {"broken": {"Mg–O": 6}, "made": {"Al–O": 1, "Mg–O": 7}}, "neighbours_Å": "O 2.07, O 2.09, O 2.19, O 2.23, O 2.32, O 2.36, O 2.40", "guest's_Bader_charge_e": 2.02, "cell's_moment_μB": 2.0, "guest's_Hirshfeld_moment_μB": 1.54, "highest_filled_level": {"over_the_film's_valence_edge_eV": 2.1, "share_on_the_guest": 0.68}, "film's_strain_energy_eV": 7.4, "atoms_within_3.6_Å_of_the_guest_xyz": "O 0.55 -0.24 -1.98; O 0.82 0.06 1.92; O -1.17 -1.41 1.20; O 1.46 -1.69 0.03; O -1.88 -0.58 -1.22; O -1.42 1.87 0.19; O 1.81 1.55 -0.24; Al 0.40 -1.70 2.30; Al 0.09 1.54 2.49; Al -2.52 1.16 -1.10; Mg 1.00 -2.18 -1.82; Al -0.92 -0.05 -2.96; Mg 2.14 0.87 -2.06; Al -3.05 -1.22 0.20; O -1.49 1.61 -2.54; O -1.68 1.16 2.80; O 0.66 3.02 1.68; O -3.49 0.54 0.39; Al 3.20 1.27 0.92; Al 2.86 -1.88 1.02; Al 1.42 3.28 0.10"}, "highest_top": {"distance_from_the_lowest_site_Å": 1.0, "film's_bonds_changed_since_then": {"broken": {"Al–O": 2, "Mg–O": 4}, "made": {"Al–O": 2, "Mg–O": 5}}, "neighbours_Å": "O 2.03, O 2.03, O 2.10, O 2.17, O 2.19, O 2.90", "guest's_Bader_charge_e": 1.97, "cell's_moment_μB": 2.0, "guest's_Hirshfeld_moment_μB": 1.5, "highest_filled_level": {"over_the_film's_valence_edge_eV": 1.49, "share_on_the_guest": 0.66}, "lowest_empty_level": {"over_the_film's_valence_edge_eV": 2.46, "share_on_the_guest": 0.53}, "film's_strain_energy_eV": 8.39, "atoms_within_3.6_Å_of_the_guest_xyz": "O -0.56 -0.17 -1.94; O -0.52 0.30 1.94; O 1.41 -1.36 -0.73; O 1.08 1.84 -0.39; O -1.44 -1.50 0.69; Mg -2.45 0.11 1.23; Mg 0.94 1.21 -2.38; O -2.18 1.90 0.04; Mg 0.05 -2.15 -1.94; Al -0.55 -1.57 2.39; Al 2.41 1.62 0.90; O 2.80 -0.06 1.40; Al 2.76 -1.53 0.39; Al -0.96 1.90 2.48; O 1.18 -2.00 2.33; Al 0.55 3.52 0.05"}, "hops": [{"top_eV": 3.72, "neighbours_at_the_top_Å": "O 2.03, O 2.03, O 2.10, O 2.17, O 2.19, O 2.90", "next_site_eV": 2.75, "neighbours_there_Å": "O 2.06, O 2.08, O 2.17, O 2.24, O 2.33, O 2.33, O 2.39", "guest_moves_Å": 1.7, "film's_largest_move_Å": 2.5}, {"top_eV": 3.48, "neighbours_at_the_top_Å": "O 1.93, O 2.02, O 2.03, O 2.22, O 2.33, O 2.62", "next_site_eV": 1.47, "neighbours_there_Å": "O 2.00, O 2.09, O 2.12, O 2.15, O 2.22", "guest_moves_Å": 2.8, "film's_largest_move_Å": 1.6, "lesser_sites_passed": 2}, {"top_eV": 3.06, "neighbours_at_the_top_Å": "O 1.97, O 2.06, O 2.15, O 2.31, O 2.37", "next_site_eV": 1.76, "neighbours_there_Å": "O 2.07, O 2.08, O 2.16, O 2.17, O 2.23, O 2.25, O 2.46", "guest_moves_Å": 3.2, "film's_largest_move_Å": 1.4, "lesser_sites_passed": 5}, {"top_eV": 2.54, "top_is": "the highest point of a pull or a band, as no saddle converged", "neighbours_at_the_top_Å": "O 1.94, O 2.00, O 2.06, O 2.32, O 2.42, O 2.69, O 2.79, Al 2.90", "next_site_eV": 1.88, "neighbours_there_Å": "O 1.97, O 1.98, O 2.00, O 2.19, O 2.54, O 2.83", "guest_moves_Å": 1.3, "film's_largest_move_Å": 1.1, "lesser_sites_passed": 2}, {"top_eV": 3.38, "top_is": "the highest point of a pull or a band, as no saddle converged", "neighbours_at_the_top_Å": "O 1.93, O 1.95, O 2.05, O 2.31, O 2.51, O 2.63", "next_site_eV": 1.23, "neighbours_there_Å": "O 1.97, O 2.09, O 2.13, O 2.21, O 2.43, O 2.73, O 2.85", "guest_moves_Å": 3.1, "film's_largest_move_Å": 2.2, "lesser_sites_passed": 3}, {"top_eV": 2.91, "neighbours_at_the_top_Å": "O 1.99, O 2.03, O 2.07, O 2.20, O 2.33, O 2.80", "next_site_eV": 2.48, "neighbours_there_Å": "O 1.87, O 2.03, O 2.06, O 2.08", "guest_moves_Å": 2.2, "film's_largest_move_Å": 2.3, "lesser_sites_passed": 2}], "film's_bonds_changed_at_the_end": {"broken": {"Al–O": 1, "Mg–O": 8}, "made": {"Al–O": 1, "Mg–O": 10}}, "lasting_change_in_the_film_eV": -2.28}}, "cell 2": {"search": "4 paths that a learned potential proposed, 352 pulls and 10 bands met 242 sites and 44 converged saddles, in 18,035 force calls, of which the last 1,589 gained little or nothing.", "barrier_eV": {"r²SCAN": 4.08, "r²SCAN+rVV10": 4.1, "PBEsol": 3.93, "HSE06": 4.04, "DD-PBE0": 4.06}, "r²SCAN": {"lowest_site": {"film's_bonds_changed": {"broken": {"Al–O": 4, "Mg–O": 16}, "made": {"Al–O": 3, "Mg–O": 17}}, "neighbours_Å": "O 2.04, O 2.13, O 2.20, O 2.22, O 2.31, O 2.50", "guest's_Bader_charge_e": 2.06, "cell's_moment_μB": 2.0, "guest's_Hirshfeld_moment_μB": 1.58, "highest_filled_level": {"over_the_film's_valence_edge_eV": 2.13, "share_on_the_guest": 0.69}, "film's_strain_energy_eV": 7.25, "atoms_within_3.6_Å_of_the_guest_xyz": "O -1.96 0.14 0.55; O 1.67 1.25 0.41; O 0.20 -0.70 2.07; O 0.80 -2.03 -0.40; O 0.65 0.70 -2.10; O -0.64 2.38 -0.42; Al -0.46 2.15 -2.17; Al 0.91 2.94 0.67; O -2.23 -1.92 -1.18; Al -0.68 -3.09 -0.66; Mg -2.50 2.06 0.22; Al 3.16 0.35 0.76; Al -3.27 -0.74 -0.22; Mg 2.46 1.76 -1.56; O 2.91 -1.25 1.46; Al -1.11 -1.08 3.17"}, "highest_top": {"distance_from_the_lowest_site_Å": 9.8, "film's_bonds_changed_since_then": {"broken": {"Al–O": 2, "Mg–O": 3}, "made": {"Al–O": 3, "Mg–O": 5}}, "neighbours_Å": "O 1.99, O 2.15, O 2.17, O 2.24, O 2.28, O 2.81", "guest's_Bader_charge_e": 1.95, "cell's_moment_μB": 2.0, "guest's_Hirshfeld_moment_μB": 1.55, "highest_filled_level": {"over_the_film's_valence_edge_eV": 0.63, "share_on_the_guest": 0.66}, "lowest_empty_level": {"over_the_film's_valence_edge_eV": 2.19, "share_on_the_guest": 0.64}, "film's_strain_energy_eV": 6.88, "atoms_within_3.6_Å_of_the_guest_xyz": "O 1.64 -1.10 0.27; O 0.47 0.52 2.03; O -1.13 -0.12 -1.85; O -0.37 2.11 -0.65; O 1.46 0.81 -1.55; Al -0.05 1.34 -2.32; Al 0.27 -1.28 2.43; O -0.10 -2.59 -1.09; Al 2.69 -0.40 -1.00; O -1.53 -0.92 2.48; Al 1.11 -2.91 0.12; Al -1.02 -1.92 -2.33; Mg 1.64 2.75 -0.63; O 0.40 -2.81 1.70; Al -1.98 2.73 -0.25; O 2.40 2.18 1.08; Al 1.99 1.34 2.54; Mg -1.17 1.10 3.16; Al -2.91 0.26 -2.00; O -2.35 2.27 1.41"}, "hops": [{"top_eV": 3.23, "neighbours_at_the_top_Å": "O 1.93, O 2.00, O 2.11, O 2.34, O 2.90", "next_site_eV": 2.01, "neighbours_there_Å": "O 1.97, O 2.01, O 2.18, O 2.19, O 2.87", "guest_moves_Å": 2.9, "film's_largest_move_Å": 1.0, "lesser_sites_passed": 1}, {"top_eV": 3.33, "top_is": "the highest point of a pull or a band, as no saddle converged", "neighbours_at_the_top_Å": "O 1.98, O 2.01, O 2.20, O 2.21, O 2.25", "next_site_eV": 2.37, "neighbours_there_Å": "O 2.02, O 2.11, O 2.16, O 2.21, O 2.24, O 2.34, Al 2.58", "guest_moves_Å": 1.7, "film's_largest_move_Å": 2.5, "lesser_sites_passed": 1}, {"top_eV": 3.67, "neighbours_at_the_top_Å": "O 2.00, O 2.03, O 2.12, O 2.32, O 2.80, O 2.85", "next_site_eV": 1.52, "neighbours_there_Å": "O 1.98, O 2.07, O 2.21, O 2.32, O 2.39", "guest_moves_Å": 2.0, "film's_largest_move_Å": 1.4, "lesser_sites_passed": 1}, {"top_eV": 2.97, "neighbours_at_the_top_Å": "O 1.96, O 2.11, O 2.20, O 2.27, O 2.44", "next_site_eV": 1.86, "neighbours_there_Å": "O 1.99, O 2.09, O 2.09, O 2.25, O 2.26, O 2.44", "guest_moves_Å": 1.6, "film's_largest_move_Å": 2.5, "lesser_sites_passed": 6}, {"top_eV": 4.01, "neighbours_at_the_top_Å": "O 2.00, O 2.01, O 2.04, O 2.07, O 2.83", "next_site_eV": 3.26, "neighbours_there_Å": "O 2.05, O 2.10, O 2.18, O 2.24, O 2.37, O 2.40, O 2.81", "guest_moves_Å": 4.5, "film's_largest_move_Å": 1.2, "lesser_sites_passed": 6}, {"top_eV": 4.08, "neighbours_at_the_top_Å": "O 1.99, O 2.15, O 2.17, O 2.24, O 2.28, O 2.81", "next_site_eV": 2.29, "neighbours_there_Å": "O 2.02, O 2.04, O 2.06, O 2.09, O 2.27", "guest_moves_Å": 2.6, "film's_largest_move_Å": 1.4, "lesser_sites_passed": 2}], "film's_bonds_changed_at_the_end": {"broken": {"Al–O": 1, "Mg–O": 4}, "made": {"Al–O": 3, "Mg–O": 4}}, "lasting_change_in_the_film_eV": -0.1}}}, "doubts": ["Some of these results are doubtful; see the notes after them."], "notes_on_the_results": {"doubts": ["The search in cell 2 was still finding lower chains or sites near its end."]}, "run_times": ["further relaxations at one charge, in r²SCAN at the searches' cutoff, in our DFT code, 2 runs (106 atoms): 94 to 98 s each on one H100.", "a stretch of the search for hops, in r²SCAN at the searches' cutoff, in our DFT code, 5 runs (106 atoms): 575 to 2,457 s each on one H100.", "searches for saddles and their ends with a learned potential, and not DFT, 4 runs (106 atoms): 667 to 733 s each on one shared H100.", "saddles from proposed paths, in r²SCAN at the searches' cutoff, in our DFT code, 2 runs (106 atoms): 196 to 362 s each on one H100.", "bands that could complete a lower chain, in r²SCAN at the searches' cutoff, in our DFT code (106 atoms): 82 s on one H100.", "single points in r²SCAN, with the search for lower states, in our DFT code, 8 runs (105 to 106 atoms): 87 to 865 s each on 8 vCPUs (AMD EPYC 9755).", "single points in r²SCAN, then r²SCAN+rVV10, then PBEsol, with the search for lower states, in our DFT code, 5 runs (106 atoms): 156 to 331 s each on 8 vCPUs (AMD EPYC 9755).", "single points in HSE06, then DD-PBE0, with the search for lower states, in our DFT code, 5 runs (106 atoms): 27 to 39 s each on one H100.", "relaxations of the film with the guest taken out, in r²SCAN at the searches' cutoff, in our DFT code, 2 runs (105 atoms): 315 to 366 s each on 4 vCPUs (AMD EPYC 9755)."]}